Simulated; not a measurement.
{"formula": "Fe3IBr7", "space_group": "P1", "property": "electric field gradients and quadrupole couplings", "method": {"name": "r²SCAN+U+rVV10 (U = 2.5 eV on Fe)", "program": "dft", "known_error": "In our tests on 74 crystals, none a known magnet or with a U, 83 quadrupole couplings lay typically 10% from the measured ones, but small ones can be far off, and in four salts with nearly degenerate d orbitals Fe's Mössbauer splittings were mostly 1.6 to 3 times too large."}, "notes": ["The gradients are for atoms at rest. Vzz is the tensor's principal value of largest size. A coupling is the size of eQVzz/h, for the isotope's tabulated quadrupole moment Q (Stone, IAEA, INDC(NDS)-0833, 2021). A site's number counts its element's sites in the structure's order.", "Spin–orbit coupling is left out, which can move the gradients at and beside I. In our tests it moved some heavy elements' by next to nothing, and Bi's in Bi₂Se₃ by over half.", "The gradients are those of the magnetic state, whose order, uneven filling of the orbitals or slight distortion can give a site a gradient or an asymmetry that the structure's symmetry forbids. Where it makes a site's atoms differ, the largest is given. An NQR line leaves out the hyperfine field of that order, which would split it.", "The remaining notes are on the crystal's structure and ground state.", "In our tests on five chlorides and bromides, the gap in r²SCAN with a U was up to 1.5 eV too narrow.", "r²SCAN+U+rVV10 can choose the wrong magnetic order, or give one to a crystal that really has none.", "With a U, an order of the d orbitals can distort a crystal far more than it really does."], "caution": "Some of these results are doubtful; see the notes after them.", "values": {"sites": {"Fe1": {"Vzz_1e21_V_per_m2": 17.5, "asymmetry": 0.26}, "Fe2": {"Vzz_1e21_V_per_m2": 3.8, "asymmetry": 0.91}, "Fe3": {"Vzz_1e21_V_per_m2": 2.73, "asymmetry": 0.77}, "I": {"Vzz_1e21_V_per_m2": -24.5, "asymmetry": 0.19, "isotope": "127I", "quadrupole_coupling_size_MHz": 407, "highest_NQR_line_MHz": 121}, "Br1": {"Vzz_1e21_V_per_m2": -23.9, "asymmetry": 0.76, "Vzz_axis": "at 90° to its shortest bond (to Fe)", "isotope": "79Br", "quadrupole_coupling_size_MHz": 178, "highest_NQR_line_MHz": 97.3}, "Br2": {"Vzz_1e21_V_per_m2": -30.8, "asymmetry": 0.32, "Vzz_axis": "at 90° to its shortest bond (to Fe)", "isotope": "79Br", "quadrupole_coupling_size_MHz": 230, "highest_NQR_line_MHz": 117}, "Br3": {"Vzz_1e21_V_per_m2": -25.8, "asymmetry": 0.63, "Vzz_axis": "at 90° to its shortest bond (to Fe)", "isotope": "79Br", "quadrupole_coupling_size_MHz": 192, "highest_NQR_line_MHz": 102}, "Br4": {"Vzz_1e21_V_per_m2": -10.6, "asymmetry": 0.44, "Vzz_axis": "towards a neighbouring Fe", "isotope": "79Br", "quadrupole_coupling_size_MHz": 78.9, "highest_NQR_line_MHz": 40.7}, "Br5": {"Vzz_1e21_V_per_m2": -24.3, "asymmetry": 0.63, "Vzz_axis": "at 89° to its shortest bond (to Fe)", "isotope": "79Br", "quadrupole_coupling_size_MHz": 181, "highest_NQR_line_MHz": 96.5}, "Br6": {"Vzz_1e21_V_per_m2": -22.6, "asymmetry": 0.82, "Vzz_axis": "at 89° to its shortest bond (to Fe)", "isotope": "79Br", "quadrupole_coupling_size_MHz": 168, "highest_NQR_line_MHz": 93.2}, "Br7": {"Vzz_1e21_V_per_m2": -29.7, "asymmetry": 0.22, "Vzz_axis": "at 90° to its shortest bond (to Fe)", "isotope": "79Br", "quadrupole_coupling_size_MHz": 221, "highest_NQR_line_MHz": 112}}}, "structure": {"cell": {"a": 6.265, "b": 7.513, "c": 7.513, "alpha": 60.39, "beta": 89.85, "gamma": 89.36}, "sites": [["Fe", "1a", 0, 0, 0], ["Fe", "1a", 0.0012, 0.506, 0.4927], ["Fe", "1a", 0.0026, 0.5058, 0.9981], ["I", "1a", 0.2813, 0.3389, 0.8281], ["Br", "1a", 0.229, 0.8196, 0.3338], ["Br", "1a", 0.2298, 0.3462, 0.3232], ["Br", "1a", 0.2296, 0.822, 0.8468], ["Br", "1a", 0.7522, 0.6656, 0.1663], ["Br", "1a", 0.7764, 0.1859, 0.1505], ["Br", "1a", 0.7778, 0.188, 0.6585], ["Br", "1a", 0.7794, 0.6644, 0.6693]], "relaxed_in": "r²SCAN+U+rVV10 (U = 2.5 eV on Fe)", "starting_structure": "a calculated one from the Alexandria database"}, "ground_state": {"method": "r²SCAN+U+rVV10", "program": "dft", "energy_above_hull_meV_per_atom": 80, "magnetic_order": "antiferromagnetic"}, "notes_on_the_results": {"notes": ["By Löwdin's projections, Br2's p orbital along the axis of Vzz holds 1.95 electrons, and the two across it 1.75 each on average; Br3's p orbital along the axis of Vzz holds 1.94 electrons, and the two across it 1.78 each on average; Br7's p orbital along the axis of Vzz holds 1.94 electrons, and the two across it 1.75 each on average. These counts move charge from anions to cations, so they compare only between sites with like neighbours, and to about 0.03 electron. In our tests such counts followed large changes of a gradient, but not always those of about 10%.", "Where the asymmetry is near 1, Vzz's sign and axis say little.", "The remaining notes are on the crystal's structure and ground state.", "The crystal's structure is within 0.1 Å of space group Cm.", "The crystal's relaxation began in space group P3m1 with 11 atoms in the primitive cell, and didn't keep that symmetry.", "The electrons with a U may settle in several states, and this is the lowest that a search found in this cell."]}, "run_times": {"this_property": ["r²SCAN+U+rVV10 single point with electric field gradients (22 atoms, 64 k-points, spin-polarised): 2.9 min on 16 vCPUs (Intel Xeon).", "r²SCAN+U+rVV10 single point (22 atoms, 64 k-points, spin-polarised): 4.5 min on 16 vCPUs (Intel Xeon).", "Together these used 2.0 vCPU-hours."]}}